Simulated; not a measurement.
{"formula": "Na3GeTe3", "space_group": "P2_1/c", "property": "surface energy and band edges", "of": {"face": "(0 1 0)", "termination": "Na, with Te at 0.38 Å and Na at 0.96 Å beneath it as cut"}, "method": {"name": "r²SCAN+rVV10 on a slab, with HSE06 for the band edges that are marked so", "program": "dft", "known_error": "In our tests on ten faces, ionisation energies were on average 0.4 eV off in HSE06 and 0.8 in r²SCAN, and up to 1.1 and 1.7 too low (MgO), and seven faces' affinities 0.3 and 0.4 eV off on average, and up to 0.9 and 1.2; the surface energy is untested."}, "notes": ["The cut breaks 14.7 Na–Te (3.08 to 3.46 Å) bonds per nm², for the two new faces together.", "The slab is bare and stoichiometric. A learned potential (PET-OMat) chose its cut and starting positions, from which r²SCAN+rVV10 relaxed it, with its middle held. A reconstruction may have been missed.", "The values leave out spin–orbit coupling.", "The remaining notes are on the crystal's structure and ground state.", "The gap in r²SCAN+rVV10 is typically 20 to 30% too narrow, by our tests."], "caution": "The crystal's structure or ground state is in some doubt; see the notes after the results.", "structure": {"cell": {"a": 8.829, "b": 12.828, "c": 8.876, "beta": 119.94}, "sites": [["Na", "4e", 0.0066, 0.1539, 0.0236], ["Na", "4e", 0.232, 0.0606, 0.528], ["Na", "4e", 0.4677, 0.7284, 0.2198], ["Ge", "4e", 0.3471, 0.0096, 0.9647], ["Te", "4e", 0.1586, 0.6244, 0.2282], ["Te", "4e", 0.2501, 0.1987, 0.8641], ["Te", "4e", 0.3413, 0.529, 0.7464]], "relaxed_in": "r²SCAN+rVV10", "starting_structure": "a calculated one from the Materials Project", "slab": {"atoms": 56, "thickness_A": 25.7, "surface_cell": {"a": 8.83, "b": 8.86, "gamma": 60.2}}}, "values": {"surface_energy_J_per_m2": 0.28, "ionisation_energy_eV": 4.52, "electron_affinity_eV": 2.91, "ionisation_energy_hse06_eV": 4.75, "electron_affinity_hse06_eV": 2.69, "gap_at_face_eV": 1.62, "tensile_surface_stress_averaged_over_directions_N_per_m": 0.1, "outer_atoms_move_out_from_slab_middle_A": {"Na": -0.41}}, "ground_state": {"method": "r²SCAN+rVV10", "program": "dft", "energy_above_hull_meV_per_atom": 11, "magnetic_order": "none"}, "notes_on_the_results": {"notes": ["Another cut of this face gives 0.29 J/m².", "The remaining notes are on the crystal's structure and ground state.", "Learned potentials relaxed some other structures of this formula and put them higher, and DFT didn't calculate them, so one may still be lower."]}, "run_times": {"this_property": ["The learned potential PET-OMat, first guess at the structure, which DFT may not use (28 atoms): 12 s on 4 vCPUs (AMD EPYC).", "The learned potential PET-OMat, screening and relaxations of candidate slabs, 3 runs (at most 128 atoms): from 2.9 min (1 face) to 9.2 min (15 faces) on 16 vCPUs, summing to 16 min.", "r²SCAN+rVV10 relaxation in a fixed cell, 8 runs (4 k-points, cell with vacuum): from 19 s (28 atoms, 5 steps) to 1.8 min (56 atoms, 9 steps) on 16 vCPUs (AMD EPYC), summing to 7.1 min.", "r²SCAN+rVV10 relaxation in a fixed cell (56 atoms, 4 k-points, cell with vacuum, 5 steps): 5 s on one H100 GPU.", "r²SCAN+rVV10 single point, 9 runs (cell with vacuum): from 15 s (56 atoms, 2 k-points) to 78 s (56 atoms, 6 k-points) on 16 vCPUs, summing to 5.6 min.", "r²SCAN+rVV10 single point, 6 runs: from 19 s (28 atoms, 18 k-points) to 1.9 min (56 atoms, 6 k-points, cell with vacuum) on 4 vCPUs, summing to 5.5 min.", "r²SCAN+rVV10 single point (56 atoms, 6 k-points, cell with vacuum): 4 s on one H100 GPU.", "r²SCAN+rVV10 single point with band energies, 6 runs: from 11 s (28 atoms, 12 k-points, bands at 1 k-point) to 2.4 min (84 atoms, 6 k-points, bands at 17 k-points, cell with vacuum) on 16 vCPUs (AMD EPYC), summing to 8.7 min.", "HSE06 single point with band energies (28 atoms, 10 k-points, bands at 5 k-points): 29 s on 32 vCPUs (AMD EPYC).", "HSE06 single point, 4 runs (cell with vacuum): from 48 s (28 atoms, 4 k-points) to 1.7 min (56 atoms, 2 k-points) on 16 vCPUs, summing to 5.0 min.", "Together these used 12 vCPU-hours and 9 s of an H100.", "These runs were for 5 cuts of its faces together."]}}